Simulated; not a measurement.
{"formula": "GeO2", "space_group": "P3_121", "property": "an error bar on a formation energy", "method": {"name": "BEEF-vdW's ensemble, starting from the crystal as relaxed in r²SCAN", "program": "VASP 6.6.1", "settings": {"compare": "elements"}, "run_in": "BEEF-vdW", "as_run": ["Energies in BEEF-vdW, by VASP. Each spread is one standard deviation over its ensemble of functionals, with the structures and densities held.", "The crystal was relaxed again in BEEF-vdW, and its volume grew by 6.7%."], "by_quantity": ["formation energy: BEEF-vdW, with its ensemble's spread"], "in_general": "The crystal, its elements and competing phases are relaxed in BEEF-vdW, which has an ensemble of variants (Wellendorff et al., 2012). All variants are GGAs with the same dispersion, so their spread misses shared errors. Of our 124 nonmagnetic compounds, 65% had a measured enthalpy within one spread. BEEF-vdW's formation enthalpies averaged 0.18 eV per atom too shallow for insulators, 0.12 for carbides, nitrides and borides, and about right for intermetallics. VASP gives the energies, their parts, forces and stresses, and ASE makes the ensemble's members from the parts. Our own scripts step the structures to their minima, take differences between phases, and work out the members' spread and shares."}, "notes": ["Energies in BEEF-vdW, by VASP. Each spread is one standard deviation over its ensemble of functionals, with the structures and densities held.", "It wasn't set against any competing phase."], "structure": {"cell": {"a": 4.988, "c": 5.676}, "sites": [["Ge", "3a", 0.4511, 0, "1/3"], ["O", "6c", 0.093, 0.6969, 0.4233]], "relaxed_in": "r²SCAN", "starting_structure": "a measured one from the Crystallography Open Database"}, "values": {"formation_energy_in_BEEF-vdW_in_eV_per_atom": -1.593, "spread_of_the_formation_energy_over_BEEF-vdW's_ensemble_in_eV_per_atom": 0.159}, "notes_on_the_results": {"notes": ["The crystal was relaxed again in BEEF-vdW, and its volume grew by 6.7%.", "Formation energy: −1.593 eV per atom, with a spread of 0.159, from Ge (space group Fd-3m) and O₂ molecules."], "on_the_method": {"uncertainty_of_the_calculation": {"formation energy": "0.16 eV per atom"}}}, "run_times": {"this_calculation": ["VASP, BEEF-vdW single point, 2 runs (9 atoms): 26 s (4×4×4 k-mesh, light settings) and 61 s (144 k-points) on 16 vCPUs.", "The learned potential PET-OMat, finite-difference Hessian to precondition DFT's relaxation (9 atoms): 9 s on 4 vCPUs (Intel Xeon).", "VASP, BEEF-vdW relaxation (9 atoms, 4×4×4 k-mesh, 4 steps): 2.1 min on 16 vCPUs (Intel Xeon).", "VASP, BEEF-vdW single point with its error ensemble, 3 runs: from 20 s (2 atoms, 13×13×13 k-mesh) to 4.4 min (2 atoms, 1 k-point, spin-polarised) on 16 vCPUs, summing to 5.8 min.", "Together these used 2.5 vCPU-hours."]}}